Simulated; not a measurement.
{"formula": "K2SrNi(NO2)6", "space_group": "Fm-3", "property": "electric field gradients and quadrupole couplings", "method": {"name": "r²SCAN+U (U = 2.4 eV on Ni)", "program": "dft", "known_error": "In our tests on 74 crystals, none a known magnet or with a U, 83 quadrupole couplings lay typically 10% from the measured ones, but small ones can be far off, and in four salts with nearly degenerate d orbitals Fe's Mössbauer splittings were mostly 1.6 to 3 times too large."}, "notes": ["The gradients are for atoms at rest. Vzz is the tensor's principal value of largest size. A coupling is the size of eQVzz/h, for the isotope's tabulated quadrupole moment Q (Stone, IAEA, INDC(NDS)-0833, 2021).", "The gradients are those of the magnetic state, whose order, uneven filling of the orbitals or slight distortion can give a site a gradient or an asymmetry that the structure's symmetry forbids. Where it makes a site's atoms differ, the largest is given. An NQR line leaves out the hyperfine field of that order, which would split it.", "The remaining notes are on the crystal's structure and ground state.", "In our tests on oxides of divalent Mn or Ni, the gap in r²SCAN with a U was mostly too narrow, by up to 1.8 eV.", "r²SCAN+U can choose the wrong magnetic order, or give one to a crystal that really has none."], "caution": "The crystal's structure or ground state is in some doubt; see the notes after the results.", "values": {"sites": {"K": {"Vzz_1e21_V_per_m2": 0.0}, "Sr": {"Vzz_1e21_V_per_m2": 0.0}, "Ni": {"Vzz_1e21_V_per_m2": 0.0}, "N": {"Vzz_1e21_V_per_m2": -10.1, "asymmetry": 0.31, "Vzz_axis": "along ⟨100⟩", "isotope": "14N", "quadrupole_coupling_size_MHz": 4.99, "highest_NQR_line_MHz": 4.12}, "O": {"Vzz_1e21_V_per_m2": -20.1, "asymmetry": 0.57, "isotope": "17O", "quadrupole_coupling_size_MHz": 12.5, "highest_NQR_line_MHz": 3.54}}}, "structure": {"cell": {"a": 10.48}, "sites": [["K", "8c", 0.25, 0.25, 0.25], ["Sr", "4a", 0, 0, 0], ["Ni", "4b", 0.5, 0.5, 0.5], ["N", "24e", 0.3014, 0, 0], ["O", "48h", 0, 0.1015, 0.2394]], "relaxed_in": "r²SCAN+U (U = 2.4 eV on Ni)", "starting_structure": "a measured one from the Crystallography Open Database"}, "ground_state": {"method": "r²SCAN+U", "program": "dft", "energy_above_hull_meV_per_atom": 111, "magnetic_order": "ferromagnetic", "kind_of_order_is_decided_in_this_method": false}, "notes_on_the_results": {"notes": ["By Löwdin's projections, N's p orbital along the axis of Vzz holds 1.39 electrons, and the two across it 0.96 each on average. These counts move charge from anions to cations, so they compare only between sites with like neighbours, and to about 0.03 electron. In our tests such counts followed large changes of a gradient, but not always those of about 10%.", "The remaining notes are on the crystal's structure and ground state.", "The magnetic order is undecided, since the lowest states are too close to rank with confidence. The spins lie 7.4 Å or more apart and hardly couple, so they would be paramagnetic at all but the lowest temperatures.", "The gap depends on the order: in r²SCAN+U and on the same k-points, another state, with opposed spins and no net moment, has a gap that is 0.06 eV wider."]}, "run_times": {"this_property": ["r²SCAN+U single point with electric field gradients (22 atoms, 128 k-points, spin-polarised): 38 s on 4 vCPUs (Intel Xeon).", "r²SCAN+U single point (22 atoms, 128 k-points, spin-polarised): 72 s on 4 vCPUs (Intel Xeon).", "Together these used 7.3 vCPU-minutes."]}}